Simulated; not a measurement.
{"formula": "BaS3", "space_group": "P-42_1m", "property": "point defect", "of": {"defect": "S vacancy", "site": ["S", "4e", 0.1797, 0.6797, 0.4775]}, "method": {"name": "r²SCAN+rVV10 supercell at one k-point, searched from several starting structures in PBEsol, corrected for its size, and set against HSE06's band edges", "program": "VASP 6.6.1, with our DFT code for the band edges and the permittivity, and pydefect 0.10.1 for the correction", "known_error": "Seven anion vacancies' levels were 0.6 eV from measured ones on average; formation energies were 0.5 eV off for Schottky and Frenkel pairs, nearly all in halides, and a like calculation of neutral oxygen vacancies was 0.8 eV off."}, "notes": ["The remaining notes are on the crystal's structure and ground state.", "The gap in r²SCAN+rVV10 is typically 20 to 30% too narrow, by our tests."], "caution": "Some of these results are doubtful; see the notes after them.", "structure": {"cell": {"a": 6.874, "c": 4.16}, "sites": [["Ba", "2a", 0, 0, 0], ["S", "2c", 0, 0.5, 0.2069], ["S", "4e", 0.1797, 0.6797, 0.4775]], "relaxed_in": "r²SCAN+rVV10", "starting_structure": "a calculated one from the Materials Project"}, "values": {"host_band_gap_eV": 2.47, "stable_charges": [0], "further_charges_may_be_stable": true, "transition_levels": [], "formation_energy_with_fermi_level_at_valence_band_top_eV": {"+2": 1.25, "0": 0.8}, "formation_energy_with_fermi_level_in_mid_gap_eV": 0.8, "growth_for_these_energies": {"favours_the_defect": "most", "chemical_potentials_from_elements_at_0_K_eV": {"S": -0.19}, "in_equilibrium_with": ["solid BaS from the Materials Project"]}, "opposite_growth": {"chemical_potentials_from_elements_at_0_K_eV": {"S": 0.0}, "in_equilibrium_with": ["elemental S"], "adds_to_formation_energy_eV": 0.19}}, "ground_state": {"method": "r²SCAN+rVV10", "program": "our DFT code", "energy_above_hull_meV_per_atom": 0, "magnetic_order": "none"}, "notes_on_the_results": {"notes": ["Charges from +2 to −2 were calculated, in a supercell of 48 atoms whose images lie 9.7 Å apart. There, at one mean-value k-point, away from Γ, VASP relaxed nine defect structures with PBEsol, and then, with r²SCAN+rVV10, the best at each charge that the defect held. A relaxation stops, often at its first step in the second functional, once it is predicted to gain under 4 meV more in the first or 8 meV in the second, and that gain is counted. One that runs out of steps may have up to 50 meV left. The size correction (after Kumagai and Oba) uses a static permittivity of 10.1 to 11.8 by axis. Of two sites it is on the one that is lowest at a charge of 0, by 0.03 eV in PBEsol. Its other charges were started only there, and on another site its levels may differ.", "Aligned by the mean electrostatic potential, HSE06's valence-band top lies 0.44 eV below r²SCAN+rVV10's, and its conduction-band bottom 0.30 eV above r²SCAN+rVV10's, whose gap is 1.73 eV with the supercell's settings. Unless it is said below, a deep level stays put while those edges move, so its depth changes by that edge's shift.", "The defect seems to be neutral at every Fermi level, with no level in the gap. It isn't clear whether one of its orbitals shifts with a band edge from r²SCAN to HSE06, which leaves its donor level (between 2.14 and 2.47 eV below the conduction-band bottom) unsettled.", "At a charge of 0, its nearest S (at first 2.08 Å away) moves about 0.1 Å inwards.", "A separate search, for the crystal's doping limits, found this defect lower, with a formation energy at the valence-band top of 0.34 eV at a charge of +1, 2.77 eV at −1, 4.77 eV at −2, 7.02 eV at −3 and 10.20 eV at −4, though perhaps on another site. So a stable charge or a level may be missing or wrong here.", "These numbers aren't settled, and are only for information. With the Fermi level at the valence-band top, the formation energy came out at 0.91 eV at a charge of +1.", "At a charge of +2, where it isn't stable, the last carriers may be the band's own, which only so small a cell holds near the defect. HSE06 often makes so wide a gap too narrow, by a few tenths of an eV or, in the widest, by over 2 eV, so levels may lie further from one edge or both than is given, and one just inside the true gap may be missed. The edges' error also passes into the formation energies of charged states, and of those with a shallow or localised carrier.", "The remaining notes are on the crystal's structure and ground state.", "Learned potentials relaxed some other structures of this formula and put them higher, and DFT didn't calculate them, so one may still be lower."]}, "run_times": {"this_property": ["Our DFT code, r²SCAN single point, 2 runs (8 atoms): 5 s (48 k-points) and 9 s (192 k-points) on 4 vCPUs (AMD EPYC).", "Our DFT code, r²SCAN single point with band energies, 4 runs (8 atoms): from 6 s (48 k-points, bands at 5 k-points) to 11 s (48 k-points, bands at 54 k-points) on 4 vCPUs (AMD EPYC), summing to 32 s.", "Our DFT code, HSE06 single point with band energies (8 atoms, 54 k-points, bands at 1 k-point): 25 s on 16 vCPUs (AMD EPYC).", "Our DFT code, r²SCAN DFPT Γ-point phonons, permittivity and Born charges with their ground state (8 atoms, 72 k-points, further k-points of its own for the field's response): 16 s on 16 vCPUs (AMD EPYC).", "pydefect, finite-size charge corrections, 10 runs: 2 to 3 s each on 4 vCPUs, summing to 21 s.", "Its runs, timed or not, include those on the perfect crystal, and any on an element, but not those behind its hull of competing phases."]}}